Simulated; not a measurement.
{"title": "Selective deposition: Ru(tmm)(CO)₃ [tricarbonyl(trimethylenemethane)ruthenium] on a layer of the inhibitor Si(nPr)(OMe)₃ [trimethoxy(propyl)silane] on wurtzite CoO(0001) with 5.7 bridging OH per nm² (a model of cobalt's native oxide)", "layer": {"each_molecule_binds_by": "Si(nPr)(OMe)₃ + H* → SiC₅H₁₃O₂* + CH₄O", "molecules_in_the_full_cell": 4, "molecules_per_nm2": 2.8, "note": "The layer is taken as given here, whether or not it would form and last at a process's temperature."}, "notation": "A star marks what is bound to the surface, and an inhibitor's group is written as its formula in square brackets.", "series": [{"series": "Selective deposition: Ru(tmm)(CO)₃ [tricarbonyl(trimethylenemethane)ruthenium] on a layer of Si(nPr)(OMe)₃ [trimethoxy(propyl)silane] on each surface", "what_changes": "the surface"}, {"series": "Selective deposition: each precursor on a layer of Si(nPr)(OMe)₃ [trimethoxy(propyl)silane] on wurtzite CoO(0001) with 5.7 bridging OH per nm² (a model of cobalt's native oxide)", "what_changes": "the precursor"}, {"series": "Selective deposition: Ru(tmm)(CO)₃ [tricarbonyl(trimethylenemethane)ruthenium] on a layer of each inhibitor on wurtzite CoO(0001) with 5.7 bridging OH per nm² (a model of cobalt's native oxide)", "what_changes": "the inhibitor"}], "method": {"slab": "The slab was cut from the bulk crystal, with 3 bilayers, an OH across each pair of top Co, and H on half of its back's O, so that every Co is Co(II) with four bonds. The whole slab was relaxed, and its lowest bilayer then held. An anneal with a learned potential moved half of the OH to other pairs, which r²SCAN+rVV10 found lower. Its moments are opposed, in the lowest collinear order that a search found, and its lattice is kept hexagonal. Learned potentials proposed the layer's packing. For this record DFT relaxed all but the 40 held atoms of the slab's 200 (Co₄₈Si₄C₂₀H₆₄O₆₄), in a periodic cell of 12.74 by 12.74 Å at 120° (1.40 nm²) that is 35 Å high. Those atoms and that height are the full layer's.", "dft": "Plane-wave PAW DFT, with a cutoff of 540 eV (around which the plane waves fade out), the Γ point alone, Gaussian smearing of 0.01 eV and a dipole correction. Each gas is one molecule in a box, at the same cutoff. Structures were converged on r²SCAN+rVV10's own forces, to 0.05 eV/Å, or at worst 0.1, unless a doubt says otherwise, by our optimiser, in which a learned potential only chooses the next point. Each energy is then a single point with a search for lower electronic states, magnetic ones included. That search keeps the slab's magnetic order. The values in HSE06-D3(BJ), optB88-vdW and rev-vdW-DF2 are such single points on r²SCAN+rVV10's structures, and not those methods' own minima or saddles.", "search": "The structures were proposed by the potential PET-MAD (PET-MAD-S 1.6, learned from r²SCAN without spin), with D3(BJ) added. For binding, the whole precursor was dropped on the layer from up to 26 starts, and the lowest were briefly annealed with the layer. A reaction's own start counts as bound too, unless the potential's way in to it has a hump that would hinder it. A lower start behind such a hump is noted, or listed as a reaction if it binds by over 1.8 eV. Each search's energies count from the lowest, in DFT, of a few forms of the layer alone, among them any lower one that it had itself made. These reactions were searched, unless a note says otherwise: up to three sorts with the face itself, at the roomiest places that the layer leaves, and the likeliest of a few sorts of attack on the inhibitor. For each, the precursor was lowered into the layer from up to 26 starts, held with its bonds half made, and annealed. The lowest structures were climbed to saddles, or scanned along those bonds. Where the top was low, the precursor was also drawn back out by stages, to look for a higher point on its way in. DFT then converged the best path's top and its products, but didn't follow the path between them. A saddle has a negative curvature in DFT along the reacting bonds, and may have soft unstable motions besides. Where none was reached, the top is a structure that springs held, without the springs' energy, which can lie above or below the true saddle. Where the way in has a top too, the values are for the one whose free energy at 500 K is estimated to be higher, and each rate takes whichever is higher by its own method and temperature. One search or more was repeated with springs that keep the face's reacting atoms or the attacked inhibitor in place, as its first path had strayed. That can also bar a real path, such as one that pulls an atom out of the face. A second learned potential also annealed some of the best structures, and its structure is used where DFT found that clearly lower. A lower pose or path, or another reaction altogether, may exist.", "states": "All of these are r²SCAN+rVV10's, unless a key names another method. An atom's number is its place in the cell, and a bonded neighbour is any atom within about 1.3 times the sum of the covalent radii, which at a saddle can be a mere contact. Energies count from the surface before the step, with any arriving gas far away. Atoms' moments are Hirshfeld's. A slab's gap and edges are those of the whole thin slab at its k-points, surface states and underside included, so they aren't the material's own. The dipole is the whole cell's, and is positive where its positive end is on top. The room above a site is the mean distance to the inhibitors' nearest heavy atom from points 1.5, 3 and 4.5 Å above it, each counted up to 6 Å. Positions are those of the precursor and the atoms that hold it, with the vacuum along +z.", "rates": "Rates are by transition-state theory, from each named method's energies on r²SCAN+rVV10's structures, with a value for each temperature. The spread is the range of the methods' logarithms. rev-vdW-DF2 and optB88-vdW are close kin, so their agreement shows little. Gases are ideal, with their translation, rigid rotation, symmetry number and spin. Calculated vibrations are r²SCAN+rVV10's harmonic ones, of the whole molecule and of the surface's light atoms that it engages. A small imaginary one counts as real, and any under 50 cm⁻¹ is raised to that. Vibrations from the clean face are r²SCAN+rVV10's harmonic ones for the same sort of state without the inhibitor, so they leave out any entropy that crowding takes. Estimated vibrations come from a rule of ours, which turns a gas's rigid motions into soft vibrations and is fitted to calculated ones, so their prefactors are only typical ones. On 919 calculated states, most of them outside that fit, it misses the free energy's thermal part by 12% on average (about 13-fold in a rate at 280 °C), and by far more with bulky ligands, so it's shifted to match a like calculated state where there is one. For a bulky precursor that is bonded or reacting on an insulator's layer, that shift instead comes from fits of ours to how tightly its structure is held, made on about 4,000 calculated states. With each face left out in turn, they miss those states' thermal part by 5% on average (about threefold in a rate at 250 °C). They're less sure in the most crowded states, and at a top that is no saddle. Every site is taken to cover 0.2 nm², to match the calculated one, to ignore its neighbours and to trap each molecule that strikes it while it's empty. Desorption follows from that by detailed balance. “At once” marks a constant over kT/h, about 10¹³ s⁻¹, where this theory fails and no spread is given. A reaction's rate is how fast an unreacted site is converted for good, if that were its only reaction. A product can fall back until its by-product leaves, or until a further step uses it up, which is assumed to take a second. Only the time that a site spends unreacted is counted, so a rate can exceed that step's. The rate includes the wait for a molecule, so it can't exceed the collisions, and methods that all reach that limit may still differ on the barrier. Tunnelling, other conformers and a weakly bound molecule's free gliding are left out, so the spread isn't the whole error. These are single steps on an ideal face, and not rates of growth."}, "known_errors": ["This method's transition states missed our check against measurements: r²SCAN+rVV10 put 18 of 19, mostly of small molecules on silicon and metals, lower against the gas than experiments do, and was off by 0.38 eV on average (76% of their mean size, or 3.7 decades in a rate at 250 °C), and rev-vdW-DF2 by 0.30 eV (59%). A second check judged r²SCAN+rVV10's mean errors by pass marks that we fixed beforehand. Its measurements are mostly of small molecules, and its desorptions mostly of weakly bound ones, near 200 K. The 55 free-energy barriers to desorption from metals were 22% off, mostly too high, which passes, but is no better than guessing one value for all (rev-vdW-DF2 was 30% off, mostly too low, and misses). Without Au and Ag r²SCAN+rVV10's error is 32%, which would miss. The 31 on bare oxides and graphite were 18% off, which passes (rev-vdW-DF2 was 29% off, and misses). The 20 prefactors of desorption were 1.5 decades off, mostly too high, which only just passes, but is no better than guessing one value for all. The 16 free-energy barriers to a first reaction on metals were 26% off, mostly too low, which misses (rev-vdW-DF2 was 26% off, mostly too low, and misses). The 14 free-energy barriers to a layer's decomposition on metals were 51% off, mostly too high, which misses, and is no better than guessing one value for all (rev-vdW-DF2 was 50% off, and misses). The worst was four times too high, in a perfect layer that left its fragments no free site, and 3 more layers gave no value. The 10 chances that a precursor reacts at a collision were 4.2 decades off, too high in 8, which misses, and is no better than guessing one value for all (rev-vdW-DF2 was 4.0 decades off, too high in 8, and misses). About half of those references are our estimates from the dose that saturates a face, whereas the calculation is for its best site. The 12 chances that H₂ or CH₄ reacts at a collision with a metal were 1.6 decades off, too high in 12, which passes (rev-vdW-DF2 was 1.0 decades off, too high in 10, and passes). The 43 full layers' densities were 27% off, which misses. On metals the outcome was right for 42 of 43 molecules that react on heating, and 18 of 27 that leave whole, which misses. Another 5 of its slowest cases hadn't ended. No rate was checked for a precursor of Mo, Ru or Hf, on a native oxide, or for any precursor on a layer.", "The layer is one packing in a small periodic cell, on an ideal slab, and a missing molecule repeats in every cell. A real layer has a range of gaps, and boundaries and dirt, and can spread aside to make room. A co-reactant can also change it, as by hydrolysing a silane's remaining ligands. So these numbers don't say whether a real film grows. No barrier in a layer has been checked against a measurement.", "Forty cases on layers were searched again, from another seed and with twice the effort. In r²SCAN+rVV10, 76 bound states moved by 0.06 eV on average (5% of the binding), and three were lower by 0.2 to 0.9 eV. 126 reactions' tops moved by 0.15 eV (13% of their mean distance from the gas's level): 12 were lower by 0.2 to 1.3 eV, and 14 higher by 0.2 to 1.0. So the fastest rate at 250 °C moved over a hundredfold on 17 of 75 faces. Both searches share their potentials and their rules for sites, and can miss the same path.", "Outside the rates, energies are electronic ones, extrapolated to no smearing, with no zero-point, thermal or entropy terms and no spin–orbit coupling. They hold for this slab and coverage, and the slab's size wasn't varied for this case.", "These are calculated steps on ideal slabs, and no forecast of whether or where a film grows, even where the methods agree. A rule that we built on such steps called 22 of 50 published cases of selective deposition rightly (44%), where always saying “no selectivity” gets 25.", "On the cobalt oxide, rev-vdW-DF2 and optB88-vdW nearly close the slab's gap (to 0.1 and 0.2 eV, against 0.9 in r²SCAN+rVV10 and 2.6 in HSE06-D3(BJ)), so their values there deserve less trust. For two layers' loss by heat they put the products 0.4 to 1.1 eV (18 to 36%) below r²SCAN+rVV10's, where HSE06-D3(BJ) put them 0.3 eV above."], "doubts": ["A real native oxide is disordered, has the metal beneath it, and is closer to Co(OH)₂ and rock-salt CoO, whose Co has six bonds. Wurtzite stands in for those because a rock-salt slab had several orbital states within about 0.1 eV, between which repeated runs differed. No Hubbard U is applied to Co."], "on_the_full_layer": {"the_layer_alone": {"room_above_the_roomiest_site_Å": 2.2, "moments_muB": {"cell": 0.0, "Co88": 2.59, "Co87": -2.56, "Co86": 2.55, "Co96": -2.55}, "gap_eV": {"r²SCAN+rVV10": 1.01, "HSE06-D3(BJ)": 2.73}, "band_edges_from_the_vacuum_eV": {"r²SCAN+rVV10": {"highest_filled": -3.48, "lowest_empty": -2.47}, "HSE06-D3(BJ)": {"highest_filled": -4.63, "lowest_empty": -1.9}}, "dipole_e_Å": -0.15}, "binding": {"value": {"quantity": "adsorption energy of the whole precursor, which is negative where it binds", "eV": {"r²SCAN+rVV10": -0.48, "HSE06-D3(BJ)": -0.51, "optB88-vdW": -0.71, "rev-vdW-DF2": -0.47}, "agreement": "The slab's 4 methods with dispersion agree on the sign, and span 0.24 eV, or 50% of r²SCAN+rVV10's value."}, "held_by": "no bond or hydrogen bond, going by distances", "shortest_distances_Å": {"its H to an inhibitor's H": 2.29}, "height_of_its_Ru_above_the_undisturbed_layer's_highest_heavy_atom_Å": 2.0, "bader_charge_of_the_bound_molecule_e": -0.01}, "reactions": [{"sort": "loss of its CO to the gas", "equation": "Ru(tmm)(CO)₃ → Ru(tmm)(CO)₂* + CO"}, {"sort": "addition of the face's O–H to its tmm ligand and its Ru", "equation": "O–H* + Ru(tmm)(CO)₃ → O–Ru(CO)₃(tmm·H)*"}, {"sort": "scission of one of its C–H bonds", "equation": "Ru(tmm)(CO)₃ → C₇H₅O₃Ru* + H*, by C–H scission"}, {"sort": "an attack at a lone pair of the inhibitor's O", "equation": "[C₅H₁₃O₂Si]* + Ru(tmm)(CO)₃ → [C₅H₁₃O₂Si]Ru(tmm)(CO)₂* + CO"}], "rates": {"celsius": [150, 250, 350], "gas_pressure_Pa": 10, "log10_collisions_with_a_site_per_second": [4.2, 4.2, 4.1], "the_whole_molecule": {"vibrations": "estimated", "entropy_of_adsorption_J_per_mol_K_at_250_C_and_1_bar": -184, "desorption": {"log10_rate_constant_per_second": {"r²SCAN+rVV10": ["at once", "at once", "at once"], "rev-vdW-DF2": ["at once", "at once", "at once"], "optB88-vdW": [10.4, 11.8, 12.7], "HSE06-D3(BJ)": [12.8, "at once", "at once"]}}, "log10_share_of_sites_taken_if_it_did_not_react": {"r²SCAN+rVV10": [-9.0, -9.9, -10.5], "rev-vdW-DF2": [-9.1, -10.0, -10.5], "optB88-vdW": [-6.2, -7.6, -8.6], "HSE06-D3(BJ)": [-8.6, -9.5, -10.2], "spread": [2.9, 2.4, 1.9]}}, "reactions": [{"equation": "Ru(tmm)(CO)₃ → Ru(tmm)(CO)₂* + CO"}, {"equation": "O–H* + Ru(tmm)(CO)₃ → O–Ru(CO)₃(tmm·H)*"}, {"equation": "Ru(tmm)(CO)₃ → C₇H₅O₃Ru* + H*, by C–H scission"}, {"equation": "[C₅H₁₃O₂Si]* + Ru(tmm)(CO)₃ → [C₅H₁₃O₂Si]Ru(tmm)(CO)₂* + CO, where the inhibitor's group is in square brackets", "vibrations": "estimated", "over_its_transition_state_from_the_bound_molecule": {"log10_prefactor_per_second_at_250_C": 12.6, "arrhenius_activation_energy_eV_at_250_C": {"r²SCAN+rVV10": 2.0, "rev-vdW-DF2": 2.11, "optB88-vdW": 1.97, "HSE06-D3(BJ)": 2.16}, "log10_rate_constant_per_second": {"r²SCAN+rVV10": [-11.2, -6.7, -3.6], "rev-vdW-DF2": [-12.6, -7.8, -4.5], "optB88-vdW": [-10.9, -6.4, -3.3], "HSE06-D3(BJ)": [-13.2, -8.3, -4.9], "spread": [2.3, 1.9, 1.6]}}, "log10_reverse_rate_constant_per_second": {"r²SCAN+rVV10": [7.6, 8.3, 8.8], "rev-vdW-DF2": [7.6, 8.3, 8.8], "optB88-vdW": [7.7, 8.4, 8.9], "HSE06-D3(BJ)": [7.1, 7.9, 8.5], "spread": [0.6, 0.5, 0.4]}, "desorption_of_its_by_product": {"log10_rate_constant_per_second": {"r²SCAN+rVV10": ["at once", "at once", "at once"], "rev-vdW-DF2": ["at once", "at once", "at once"], "optB88-vdW": [12.4, 12.8, 13.0], "HSE06-D3(BJ)": ["at once", "at once", "at once"]}}, "log10_chance_that_a_colliding_molecule_reacts_before_it_leaves": {"r²SCAN+rVV10": [-24.4, -20.7, -18.2], "rev-vdW-DF2": [-25.9, -21.9, -19.2], "optB88-vdW": [-21.3, -18.2, -16.1], "HSE06-D3(BJ)": [-26.0, -22.0, -19.2], "spread": [4.7, 3.8, 3.1]}, "log10_rate_per_site_per_second_if_it_were_the_only_reaction": {"r²SCAN+rVV10": [-20.2, -16.6, -14.1], "rev-vdW-DF2": [-21.7, -17.7, -15.0], "optB88-vdW": [-17.1, -14.0, -11.9], "HSE06-D3(BJ)": [-21.8, -17.8, -15.1], "spread": [4.7, 3.8, 3.2]}}]}}, "on_the_layer_with_one_molecule_missing": {"the_layer_alone": {"room_above_the_roomiest_site_Å": 4.3, "moments_muB": {"cell": 0.0, "Co93": 2.6, "Co94": -2.56, "Co88": 2.55, "Co85": -2.55}, "gap_eV": {"r²SCAN+rVV10": 0.97, "HSE06-D3(BJ)": 2.67}, "band_edges_from_the_vacuum_eV": {"r²SCAN+rVV10": {"highest_filled": -3.7, "lowest_empty": -2.73}, "HSE06-D3(BJ)": {"highest_filled": -4.83, "lowest_empty": -2.16}}, "dipole_e_Å": -0.33}, "binding": {"value": {"quantity": "adsorption energy of the whole precursor, which is negative where it binds", "eV": {"r²SCAN+rVV10": -0.83, "HSE06-D3(BJ)": -0.74, "optB88-vdW": -0.94, "rev-vdW-DF2": -0.57}, "agreement": "The slab's 4 methods with dispersion agree on the sign, and span 0.37 eV, or 45% of r²SCAN+rVV10's value."}, "held_by": "no bond or hydrogen bond, going by distances", "shortest_distances_Å": {"its O to the face's Co": 2.84}, "height_of_its_Ru_above_the_undisturbed_layer's_highest_heavy_atom_Å": -1.5, "bader_charge_of_the_bound_molecule_e": -0.03, "notes_on_the_results": {"doubts": ["The search met a form of the layer that lies 0.60 eV below the one that it was given, and its energies count from that."]}}, "reactions": [{"sort": "loss of its CO to the gas", "equation": "Ru(tmm)(CO)₃ → Ru(tmm)(CO)₂* + CO"}, {"sort": "addition of the face's O–H to its tmm ligand and its Ru", "equation": "O–H* + Ru(tmm)(CO)₃ → O–Ru(CO)₃(tmm·H)*", "outcome": "Its products didn't keep their bonds as DFT relaxed them."}, {"sort": "scission of one of its C–H bonds", "equation": "Ru(tmm)(CO)₃ → C₇H₅O₃Ru* + H*, by C–H scission, and then H₂O leaves to the gas", "outcome": "DFT converged a saddle. On the way in between the inhibitors, the potential found no hump that lay above both its own top of the reaction and a level 1.1 eV under the gas. The H₂O was then taken away and the rest relaxed by DFT. Any bond that it had to the surface was also stretched in a few steps, which met no clearly higher top.", "doubts": ["Some of these results are doubtful; see the notes after them."], "values": [{"quantity": "energy of the saddle, from the layer and the gas apart", "eV": {"r²SCAN+rVV10": 0.34, "HSE06-D3(BJ)": 0.54, "optB88-vdW": 0.32, "rev-vdW-DF2": 0.61}, "agreement": "The slab's 4 methods with dispersion agree on the sign, and span 0.29 eV, or 85% of r²SCAN+rVV10's value."}, {"quantity": "barrier, from the bound precursor to the saddle", "eV": {"r²SCAN+rVV10": 1.17, "HSE06-D3(BJ)": 1.29, "optB88-vdW": 1.26, "rev-vdW-DF2": 1.19}, "agreement": "The slab's 4 methods with dispersion span 0.12 eV, or 10% of r²SCAN+rVV10's value."}, {"quantity": "that top less the same reaction's on the clean face, each from its own reactants apart, in its own cell and at its own best site, which needn't be the same one", "eV": {"r²SCAN+rVV10": 0.11, "HSE06-D3(BJ)": 0.28, "optB88-vdW": 0.12, "rev-vdW-DF2": 0.28}, "agreement": "The slab's 4 methods with dispersion agree on the sign, and span 0.17 eV, or 155% of r²SCAN+rVV10's value."}, {"quantity": "reaction energy with all the products on the surface, from the layer and the gas apart", "eV": {"r²SCAN+rVV10": 0.04, "HSE06-D3(BJ)": 0.22, "optB88-vdW": -0.19, "rev-vdW-DF2": 0.11}, "agreement": "The slab's 4 methods with dispersion disagree on the sign, and span 0.41 eV, about a value near zero."}, {"quantity": "reaction energy with its last product in the gas, from the layer and the gas apart", "eV": {"r²SCAN+rVV10": 1.52, "HSE06-D3(BJ)": 1.64, "optB88-vdW": 1.1, "rev-vdW-DF2": 1.29}, "agreement": "The slab's 4 methods with dispersion agree on the sign, and span 0.54 eV, or 36% of r²SCAN+rVV10's value."}], "states": [{"state": "the reaction's top", "energy_eV": 0.34, "lengths_Å": {"H187–O113": 1.21, "C182–Co90": 2.12, "C182–H187": 1.43}, "height_of_its_Ru_above_the_undisturbed_layer's_highest_heavy_atom_Å": -2.1, "other_changes_among_the_surface's_own_bonds": "Co90–O113 parted", "bonded_neighbours_Å": {"Co90": "O74 1.93, O75 1.94, O70 1.95, C182 2.12", "O113": "H114 0.96, H187 1.21, Co94 1.99", "C182": "H186 1.10, C183 1.43, Co90 2.12, Ru181 2.41", "H187": "O113 1.21"}, "bader_charges_e": {"Co90": 1.21, "O113": -1.22, "C182": -0.52, "H187": 0.49}, "moments_muB": {"cell": 0.0, "Co93": 2.59, "Co88": 2.59, "Co86": 2.57, "Co96": -2.56}, "gap_eV": {"r²SCAN+rVV10": 1.02, "HSE06-D3(BJ)": 2.72}, "dipole_e_Å": -0.35}, {"state": "the products on the surface", "energy_eV": 0.04, "lengths_Å": {"H187–O113": 0.98, "C182–Co90": 2.01, "C182–H187": 2.33}, "height_of_its_Ru_above_the_undisturbed_layer's_highest_heavy_atom_Å": -2.1, "other_changes_among_the_surface's_own_bonds": "Co90–O113 parted", "bonded_neighbours_Å": {"Co90": "O75 1.95, O74 1.96, O70 1.98, C182 2.01", "O113": "H187 0.98, H114 0.99, Co94 2.06", "C182": "H186 1.10, C183 1.43, Co90 2.01, Ru181 2.44", "H187": "O113 0.98"}, "bader_charges_e": {"Co90": 1.17, "O113": -1.26, "C182": -0.45, "H187": 0.6}, "moments_muB": {"cell": 0.0, "Co88": 2.59, "Co87": -2.56, "Co96": -2.55, "Co85": -2.55}, "gap_eV": {"r²SCAN+rVV10": 1.0, "HSE06-D3(BJ)": 2.67}, "dipole_e_Å": -0.45}, {"state": "the surface without what leaves", "energy_eV": 1.52, "lengths_Å": {"C182–Co90": 1.99}, "height_of_its_Ru_above_the_undisturbed_layer's_highest_heavy_atom_Å": -2.2, "bonded_neighbours_Å": {"Co90": "O75 1.95, O70 1.98, O74 1.98, C182 1.99", "C182": "H186 1.10, C183 1.43, Co90 1.99, Ru181 2.43"}, "bader_charges_e": {"Co90": 1.17, "C182": -0.44}, "moments_muB": {"cell": 0.0, "Co88": 2.59, "Co87": -2.56, "Co85": -2.55, "Co86": 2.55}, "gap_eV": {"r²SCAN+rVV10": 0.99, "HSE06-D3(BJ)": 2.59}, "dipole_e_Å": -0.64}], "notes_on_the_results": {"doubts": ["Its saddle wasn't followed down to the reactants and the products.", "The search met a form of the layer that lies 0.60 eV below the one that it was given, and its energies count from that."]}}, {"sort": "an attack at a lone pair of the inhibitor's O", "equation": "[C₅H₁₃O₂Si]* + Ru(tmm)(CO)₃ → [C₅H₁₃O₂Si]Ru(tmm)(CO)₂* + CO"}], "rates": {"celsius": [150, 250, 350], "gas_pressure_Pa": 10, "log10_collisions_with_a_site_per_second": [4.2, 4.2, 4.1], "the_whole_molecule": {"vibrations": "estimated", "entropy_of_adsorption_J_per_mol_K_at_250_C_and_1_bar": -184, "desorption": {"log10_prefactor_per_second_at_250_C": 17.6, "arrhenius_activation_energy_eV_at_250_C": {"r²SCAN+rVV10": 0.71, "optB88-vdW": 0.83, "HSE06-D3(BJ)": 0.63}, "log10_rate_constant_per_second": {"r²SCAN+rVV10": [9.0, 10.7, 11.8], "rev-vdW-DF2": [12.0, "at once", "at once"], "optB88-vdW": [7.7, 9.6, 10.8], "HSE06-D3(BJ)": [10.0, 11.5, 12.4], "spread": [4.3, null, null]}}, "log10_share_of_sites_taken_if_it_did_not_react": {"r²SCAN+rVV10": [-4.8, -6.5, -7.6], "rev-vdW-DF2": [-7.8, -8.9, -9.7], "optB88-vdW": [-3.4, -5.4, -6.7], "HSE06-D3(BJ)": [-5.8, -7.3, -8.3], "spread": [4.4, 3.5, 3.0]}}, "reactions": [{"equation": "Ru(tmm)(CO)₃ → Ru(tmm)(CO)₂* + CO"}, {"equation": "Ru(tmm)(CO)₃ → C₇H₅O₃Ru* + H*, by C–H scission, and then H₂O leaves to the gas", "vibrations": "calculated and from the clean face and estimated", "over_its_transition_state_from_the_bound_molecule": {"log10_prefactor_per_second_at_250_C": 12.7, "arrhenius_activation_energy_eV_at_250_C": {"r²SCAN+rVV10": 1.04, "rev-vdW-DF2": 1.06, "optB88-vdW": 1.13, "HSE06-D3(BJ)": 1.16}, "log10_rate_constant_per_second": {"r²SCAN+rVV10": [0.3, 2.6, 4.3], "rev-vdW-DF2": [0.1, 2.5, 4.1], "optB88-vdW": [-0.8, 1.7, 3.5], "HSE06-D3(BJ)": [-1.1, 1.5, 3.3], "spread": [1.4, 1.1, 1.0]}}, "log10_reverse_rate_constant_per_second": {"r²SCAN+rVV10": [11.0, 11.4, 11.7], "rev-vdW-DF2": [8.5, 9.4, 10.0], "optB88-vdW": [8.5, 9.4, 10.0], "HSE06-D3(BJ)": [10.7, 11.2, 11.5], "spread": [2.5, 2.0, 1.7]}, "desorption_of_its_by_product": {"log10_prefactor_per_second_at_250_C": 17.2, "arrhenius_activation_energy_eV_at_250_C": {"r²SCAN+rVV10": 1.38, "rev-vdW-DF2": 1.08, "optB88-vdW": 1.18, "HSE06-D3(BJ)": 1.31}, "log10_rate_constant_per_second": {"r²SCAN+rVV10": [0.7, 3.9, 6.0], "rev-vdW-DF2": [4.3, 6.8, 8.4], "optB88-vdW": [3.1, 5.8, 7.6], "HSE06-D3(BJ)": [1.5, 4.5, 6.6], "spread": [3.6, 2.9, 2.4]}}, "log10_chance_that_a_colliding_molecule_reacts_before_it_leaves": {"r²SCAN+rVV10": [-18.9, -15.6, -13.2], "rev-vdW-DF2": [-16.2, -13.3, -11.3], "optB88-vdW": [-13.9, -11.5, -9.8], "HSE06-D3(BJ)": [-20.3, -16.6, -14.1], "spread": [6.4, 5.1, 4.3]}, "log10_rate_per_site_per_second_if_it_were_the_only_reaction": {"r²SCAN+rVV10": [-14.7, -11.4, -9.1], "rev-vdW-DF2": [-12.0, -9.1, -7.2], "optB88-vdW": [-9.7, -7.3, -5.6], "HSE06-D3(BJ)": [-16.1, -12.5, -10.0], "spread": [6.4, 5.2, 4.4]}}, {"equation": "[C₅H₁₃O₂Si]* + Ru(tmm)(CO)₃ → [C₅H₁₃O₂Si]Ru(tmm)(CO)₂* + CO, where the inhibitor's group is in square brackets", "vibrations": "estimated", "over_its_transition_state_from_the_bound_molecule": {"log10_prefactor_per_second_at_250_C": 13.1, "log10_rate_constant_per_second": {"r²SCAN+rVV10": [-11.7, -7.0, -3.8], "rev-vdW-DF2": [-9.7, -5.4, -2.4], "optB88-vdW": [-10.3, -5.8, -2.8], "HSE06-D3(BJ)": [-11.8, -7.0, -3.8], "spread": [2.1, 1.6, 1.4]}}, "log10_rate_per_site_per_second_if_it_were_the_only_reaction": {"r²SCAN+rVV10": [-16.5, -13.5, -11.4], "rev-vdW-DF2": [-17.6, -14.3, -12.1], "optB88-vdW": [-13.7, -11.2, -9.5], "HSE06-D3(BJ)": [-17.6, -14.3, -12.1], "spread": [3.9, 3.1, 2.6]}}]}}, "run_times": ["annealing of the layer with the learned potential PET-MAD and D3(BJ), 2 runs (180 to 200 atoms): 1,117 to 1,533 s each on 16 vCPUs (AMD EPYC).", "search for the precursor's poses on the layer with the learned potential PET-MAD and D3(BJ), 2 runs (197 to 217 atoms): 943 to 947 s each on 16 vCPUs (Intel Xeon).", "search for the precursor's reaction in the layer with the learned potential PET-MAD and D3(BJ), 10 runs (197 to 217 atoms): 1,846 to 3,915 s each on 16 vCPUs (AMD EPYC, Intel Xeon).", "r²SCAN+rVV10 relaxation of a molecule in the DFT code, with the learned potential PET-MAD choosing the steps, 3 runs (2 to 17 atoms): 14 to 42 s each on 8 vCPUs (AMD EPYC, Intel Xeon).", "r²SCAN+rVV10 single point of a molecule in the DFT code, with a search for lower electronic states, 3 runs (2 to 17 atoms): 18 to 45 s each on 8 vCPUs (AMD EPYC, Intel Xeon).", "r²SCAN+rVV10 relaxation, with the learned potential PET-MAD, given Zn for Co, choosing the steps, 37 runs (180 to 217 atoms): 296 to 2,281 s each on 16 vCPUs (AMD EPYC, Intel Xeon).", "anneals by molecular dynamics, and relaxations with a learned potential, and not DFT, 9 runs (197 to 217 atoms): 148 to 195 s each on one shared H100.", "r²SCAN+rVV10 single point, with a search for lower electronic states, 24 runs (180 to 217 atoms): 340 to 1,908 s each on 16 vCPUs (AMD EPYC, Intel Xeon).", "r²SCAN+rVV10 held relaxation, with the learned potential PET-MAD, given Zn for Co, choosing the steps, 16 runs (197 to 217 atoms): 581 to 2,212 s each on 16 vCPUs (AMD EPYC, Intel Xeon).", "r²SCAN+rVV10 search for a saddle in the DFT code, with the learned potential PET-MAD, given Zn for Co, choosing the steps, 10 runs (197 to 217 atoms): 609 to 2,040 s each on 16 vCPUs (AMD EPYC, Intel Xeon).", "rev-vdW-DF2 single point, with a search for lower electronic states, 6 runs (180 to 217 atoms): 267 to 1,113 s each on 16 vCPUs (AMD EPYC, Intel Xeon).", "optB88-vdW single point, with a search for lower electronic states, 6 runs (180 to 217 atoms): 268 to 641 s each on 16 vCPUs (AMD EPYC, Intel Xeon).", "HSE06-D3(BJ) single point, with a search for lower electronic states, 4 runs (200 to 217 atoms): 1,266 to 2,568 s each on 32 vCPUs (AMD EPYC, Intel Xeon).", "rev-vdW-DF2 single point of a molecule in the DFT code, with a search for lower electronic states, 3 runs (2 to 17 atoms): 12 to 36 s each on 8 vCPUs (AMD EPYC, Intel Xeon).", "optB88-vdW single point of a molecule in the DFT code, with a search for lower electronic states, 3 runs (2 to 17 atoms): 10 to 38 s each on 8 vCPUs (AMD EPYC, Intel Xeon).", "HSE06-D3(BJ) single point of a molecule in the DFT code, with a search for lower electronic states (17 atoms): 16 s on one H200.", "HSE06-D3(BJ) single point of a molecule in the DFT code, with a search for lower electronic states, 2 runs (2 to 3 atoms): 11 to 24 s each on 8 vCPUs (AMD EPYC, Intel Xeon).", "rev-vdW-DF2 single points on 7 structures in the DFT code, with a search for lower electronic states (217 atoms): 2,231 s on 16 vCPUs (AMD EPYC).", "optB88-vdW single points on 7 structures in the DFT code, with a search for lower electronic states (217 atoms): 1,699 s on 16 vCPUs (AMD EPYC).", "HSE06-D3(BJ) single points on 7 structures in the DFT code, with a search for lower electronic states (217 atoms): 7,841 s on 32 vCPUs (AMD EPYC).", "HSE06-D3(BJ) single point, with a search for lower electronic states, 2 runs (180 to 194 atoms): 2,188 to 2,299 s each on 16 vCPUs (AMD EPYC, Intel Xeon).", "rev-vdW-DF2 single points on 11 structures in the DFT code, with a search for lower electronic states (197 atoms): 2,833 s on 16 vCPUs (AMD EPYC).", "optB88-vdW single points on 11 structures in the DFT code, with a search for lower electronic states (197 atoms): 10,551 s on 16 vCPUs (Intel Xeon).", "HSE06-D3(BJ) single points on 11 structures in the DFT code, with a search for lower electronic states (197 atoms): 31,055 s on 16 vCPUs (Intel Xeon).", "r²SCAN+rVV10 force constants by finite differences in the DFT code, 3 runs (180 to 197 atoms): 1,975 to 2,495 s each on 16 vCPUs (AMD EPYC, Intel Xeon).", "r²SCAN+rVV10 force constants by finite differences in the DFT code (17 atoms): 810 s on 8 vCPUs (AMD EPYC)."]}